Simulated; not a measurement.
{"formula": "BaIrP", "space_group": "P2_13", "property": "surface energy and work function", "of": {"face": "(1 1 1)", "terminations": ["Ir, with 3 P at 0.21 Å beneath it as cut", "Ba, with P at 0.57 Å beneath it as cut"]}, "method": {"name": "r²SCAN on a slab", "program": "dft", "known_error": "In our r²SCAN tests, work functions were 0.2 eV too low on average and up to 0.7 (37 faces of 16 crystals), and five elements' mean surface energies within 21% of measurement; compounds' are untested."}, "notes": ["The surface stress is rough: in our test on one face of a metal, it went from 0.8 to 1.9 N/m with the mesh and the thickness.", "The cut breaks 13.7 Ba–P (3.18 to 3.41 Å), 8.2 Ba–Ba (3.98 Å), 8.2 Ba–Ir (3.39 Å) and 4.1 Ir–P (2.33 Å) bonds per nm², besides 4.1 Ba–P (3.69 Å) contacts, for the two new faces together.", "The slab's two sides differ, so its energy and stress are their means, and any pair of numbers is in the order of the terminations.", "The slab is bare and stoichiometric. A learned potential (PET-OMat) chose its cut and starting positions, from which r²SCAN relaxed it, with its middle held. A reconstruction may have been missed, and no other thickness was tried.", "The values leave out spin–orbit coupling.", "The remaining notes are on the crystal's structure and ground state.", "A real form can lie above another if it is made at high pressure or temperature. DFT can also misrank two forms, as r²SCAN puts rutile above anatase, and hcp Co above bcc."], "caution": "The crystal's structure or ground state is in some doubt; see the notes after the results.", "values": {"mean_surface_energy_J_per_m2": 1.04, "work_function_eV": [3.59, 2.87], "mean_tensile_surface_stress_averaged_over_directions_N_per_m": 0.2, "outer_atoms_move_out_from_slab_middle_A": [{"Ir": 0.02}, {"Ba": 0.01}]}, "structure": {"cell": {"a": 6.501}, "sites": [["Ba", "4a", 0.1203, 0.1203, 0.1203], ["Ir", "4a", 0.8475, 0.8475, 0.8475], ["P", "4a", 0.4029, 0.4029, 0.4029]], "relaxed_in": "r²SCAN", "starting_structure": "a calculated one from the Materials Project", "slab": {"atoms": 36, "thickness_A": 11.3, "surface_cell": {"a": 9.19, "b": 9.19, "gamma": 60.0}}}, "ground_state": {"method": "r²SCAN", "program": "dft", "energy_above_hull_meV_per_atom": 19, "magnetic_order": "none"}, "notes_on_the_results": {"notes": ["Another cut of this face gives 1.05 J/m², as the mean of its two sides.", "The remaining notes are on the crystal's structure and ground state.", "The crystal lies 19 meV per atom above another structure of this formula, one built by analogy with a form of BaPdP, in space group Cmce."]}, "run_times": {"this_property": ["The learned potential PET-OMat, first guess at the structure, which DFT may not use (12 atoms): 11 s on 4 vCPUs (AMD EPYC).", "The learned potential PET-OMat, screening and relaxations of candidate slabs, 3 runs (at most 112 atoms): from 43 s (1 face) to 2.2 min (7 faces) on 16 vCPUs (AMD EPYC), summing to 4.1 min.", "r²SCAN relaxation in a fixed cell, 6 runs (cell with vacuum): from 43 s (36 atoms, 16 k-points, 6 steps) to 5.2 min (72 atoms, 12 k-points, 8 steps) on 16 vCPUs, summing to 12 min.", "r²SCAN single point, 9 runs: from 36 s (12 atoms, 810 k-points) to 3.9 min (72 atoms, 24 k-points, cell with vacuum) on 16 vCPUs, summing to 12 min.", "r²SCAN single point (12 atoms, 648 k-points): 2.7 min on 4 vCPUs (AMD EPYC).", "Together these used 7.7 vCPU-hours.", "These runs were for 6 cuts of its faces together."]}}